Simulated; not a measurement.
{"formula": "Y3NiPd", "space_group": "C2/m", "property": "electric field gradients and quadrupole couplings", "method": {"name": "r²SCAN", "program": "our DFT code", "known_error": "In our tests on 74 crystals, 83 quadrupole couplings of various elements lay typically 10% from the measured ones, and within 25% four times in five, though small ones can be far off."}, "notes": ["The gradients are for atoms at rest. Vzz is the tensor's principal value of largest size. A coupling is the size of eQVzz/h, for the isotope's tabulated quadrupole moment Q (Stone, IAEA, INDC(NDS)-0833, 2021). A site's number counts its element's sites in the structure's order.", "The gradient at Pd is what is left of large parts that cancel. In our repeats of gradients over 0.3 × 10²¹ V/m² that passed our other checks, our DFT code's and VASP's sizes differed by over a quarter at 3 of 36 sites of Pd and 12 of 55 of Pt.", "The gradient at Ni is less sure than the known error says. In our repeats of gradients over 0.3 × 10²¹ V/m² that passed our other checks, our DFT code's and VASP's sizes differed by over a quarter at 17 of 48 sites of Ni and 12 of 44 of Ir, against 4% of all others."], "caution": "Some of these results are doubtful; see the notes after them.", "structure": {"cell": {"a": 10.138, "b": 6.454, "c": 7.891, "beta": 113.08}, "sites": [["Y", "4i", 0.0093, 0, 0.2334], ["Y", "4i", 0.3025, 0, 0.6606], ["Y", "4i", 0.3173, 0, 0.1496], ["Ni", "4g", 0, 0.3138, 0], ["Pd", "4h", 0, 0.2861, 0.5]], "relaxed_in": "r²SCAN", "starting_structure": "a calculated one from the Alexandria database"}, "values": {"sites": {"Y1": {"Vzz_1e21_V_per_m2": 10.7, "asymmetry": 0.05}, "Y2": {"Vzz_1e21_V_per_m2": 1.49, "asymmetry": 0.8}, "Y3": {"Vzz_1e21_V_per_m2": -2.54, "asymmetry": 0.86}, "Ni": {"Vzz_1e21_V_per_m2": 4.94, "asymmetry": 0.22, "Vzz_axis": "at 90° to its shortest bond (to Ni)", "isotope": "61Ni", "quadrupole_coupling_size_MHz": 19.3, "highest_NQR_line_MHz": 9.75}, "Pd": {"Vzz_1e21_V_per_m2": 8.9, "asymmetry": 0.25, "isotope": "105Pd", "quadrupole_coupling_size_MHz": 142, "highest_NQR_line_MHz": 42.1}}}, "ground_state": {"method": "r²SCAN", "program": "our DFT code", "energy_above_hull_meV_per_atom": 73, "magnetic_order": "none"}, "notes_on_the_results": {"notes": ["By Löwdin's projections, Ni's d orbitals hold 8.90 electrons, and dxy + dx²−y² − (dxz + dyz)/2 − dz² is +0.01, with z along the axis of Vzz. These counts move charge from anions to cations, so they compare only between sites with like neighbours, and to about 0.03 electron. A positive imbalance makes Vzz more positive, but uneven p orbitals, which aren't counted, often outweigh it.", "At Y1, Y2, Y3 and Pd, a coarser mesh of k-points may change the gradient by up to a quarter, or by 0.04 × 10²¹ V/m² where it is small.", "Where the asymmetry is near 1, Vzz's sign and axis say little."]}, "run_times": {"this_property": ["Our DFT code, r²SCAN single point with electric field gradients, 2 runs (10 atoms): 23 s (847 k-points) and 51 s (1,755 k-points) on 16 vCPUs (AMD EPYC).", "Our DFT code, r²SCAN single point (10 atoms, 384 k-points): 21 s on 16 vCPUs (AMD EPYC).", "Together these used 25 vCPU-minutes."]}}